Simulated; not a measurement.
{"formula": "KYbSiS4", "space_group": "P2_1", "property": "relaxed structure and ground state", "method": {"name": "rev-vdW-DF2", "program": "VASP 6.6.1", "in_general": "The crystal is relaxed with density functional theory in VASP, a plane-wave PAW code, using rev-vdW-DF2, a nonlocal van der Waals functional, with spin. DFT starts from a learned potential's guess (PET-MAD or PET-OMat) where that lies near the starting structure, and from the starting structure too where the guess goes far. A few collinear magnetic orders are tried wherever a moment survives, and the relaxation keeps the starting symmetry unless such an order lowers it. All this is at 0 K, for perfectly ordered crystals, without zero-point energy, spin–orbit coupling or a Hubbard U. VASP gives the energies, forces and stresses, and our own optimiser moves the atoms and the cell, with the stress corrected for the finite cutoff.", "caveats": ["The ground state's runs didn't search the filling of the open d or f shell, so a state of lower energy, perhaps with a gap, may have been missed."]}, "notes": ["Yb's 4f electrons are in the valence. Functionals often place such levels poorly, and we haven't tested rev-vdW-DF2 on them."], "caution": "Some of these results are doubtful; see the notes after them.", "structure": {"cell": {"a": 6.407, "b": 6.481, "c": 8.511, "beta": 108.09}, "sites": [["K", "2a", 0.2311, 0, 0.4359], ["Yb", "2a", 0.2669, 0.9711, 0.9459], ["Si", "2a", 0.2809, 0.5164, 0.1788], ["S", "2a", 0.0757, 0.5688, 0.9318], ["S", "2a", 0.0868, 0.5178, 0.3387], ["S", "2a", 0.4722, 0.2514, 0.7745], ["S", "2a", 0.4806, 0.2457, 0.2075]], "relaxed_in": "rev-vdW-DF2", "starting_structure": "a measured one from the Crystallography Open Database", "before_relaxation": {"space_group": "P2_1", "cell": {"a": 6.316, "b": 6.557, "c": 8.571, "beta": 108.09}, "sites": [["K", "2a", 0.2301, 0, 0.4358], ["Yb", "2a", 0.2693, 0.9786, 0.9505], ["Si", "2a", 0.2821, 0.5157, 0.174], ["S", "2a", 0.0746, 0.5715, 0.931], ["S", "2a", 0.0833, 0.5148, 0.3298], ["S", "2a", 0.4751, 0.2507, 0.7815], ["S", "2a", 0.4825, 0.2515, 0.2002]]}}, "values": {"volume_Å3_per_atom": 23.99, "density_g_per_cm3": 3.64, "formation_energy_eV_per_atom": -1.323, "band_gap_eV": 0.0, "magnetic_order": "ferromagnetic", "net_spin_moment_μB_per_formula_unit": 0.95, "largest_atomic_spin_moment_μB": 0.55}, "measured": ["Measured at 298 K: a = 6.316 Å, b = 6.557 Å, c = 8.571 Å and β = 108.09° (Zeitschrift für Kristallographie - New Crystal Structures 220, 293, 2005; COD 8102900). The relaxed volume is 0.4% smaller. In the measured cell, the relaxed fractional coordinates put every atom within 0.08 Å of its measured place."], "notes_on_the_results": {"notes": ["Relaxed KYbSiS₄: space group P2_1, 14 atoms in the primitive cell, 23.99 Å³ per atom, 3.64 g/cm³", "Neighbours: K has 8 S at 3.17 to 3.51 Å [1 more S at 4.19 Å]. Yb has 7 S at 2.77 to 2.89 Å. Si has 4 S (1 at 2.11, 1 at 2.13 and 2 at 2.14 Å) [SiS₄ tetrahedron, angles 100 to 115°]. S1 has 1 Si at 2.13 Å, 2 Yb at 2.78 and 2.87 Å and 1 K at 3.17 Å. S2 has 1 Si at 2.11 Å, 1 Yb at 2.77 Å and 3 K (1 at 3.20, 1 at 3.29 and 1 at 3.51 Å). S3 and S4 have 1 Si at 2.14 Å, 2 Yb at 2.79 to 2.89 Å and 2 K at 3.25 to 3.44 Å. The shortest Yb–Si distance is 3.35 Å and K–Si 3.76 Å.", "DFT ends in this structure both from the starting structure and from a learned potential's guess.", "Formation energy: −1.323 eV per atom, from bcc K (space group Im-3m), fcc Yb (space group Fm-3m), Si (space group Fd-3m) and orthorhombic S₈ (space group Fddd).", "Magnetism: undecided, since the lowest states are too close to rank with confidence. One has opposed spins and no net moment, and the results here are for another, which is ferromagnetic, with a net moment of 0.95 μB per formula unit (μ₀M = 0.066 T). The moments within atomic spheres, whose radii are about 0.4 of each atom's shortest bond and so grow with it, are Yb 0.55, S1 0.05, S2 0.04, S3 0.06, S4 0.07 μB.", "This is the lowest state found from 11 collinear starts. On the structure relaxed from parallel spins, rougher runs with fewer k-points give the states these energies in meV per Yb, by the share of Yb–Yb pairs that are opposed: half at 4.31 Å, half at 5.00 Å and half at 7.98 Å, −1.8; parallel, 0; none at 4.31 Å, none at 5.00 Å and all at 7.98 Å, +1.1; all at 4.31 Å, all at 5.00 Å and all at 7.98 Å, +1.3. With each relaxed and with the full k-points, the best other state lies 1.8 meV per Yb higher. The list leaves out further states, from +2.8 up.", "Band gap (rev-vdW-DF2): none, so it is a metal. The density of states at the Fermi level, averaged over about 0.1 eV, is 0.97 per eV per atom. Its spin polarisation is 81%, in favour of the minority spin. It is on the verge of being a half-metal, and isn't counted as one: the majority spin has a gap of 3.14 eV, with the Fermi level within 0.05 eV of its lower edge."]}, "run_times": {"this_calculation": ["VASP, rev-vdW-DF2 single point, 10 runs (14 atoms): from 1.9 min (18 k-points, spin-polarised, light settings) to 20 min (150 k-points, spin-polarised) on 16 vCPUs, summing to 70 min.", "VASP, rev-vdW-DF2 single point, 9 runs (28 atoms, spin-polarised): from 7.2 min to 2.1 h (both of those: 40 k-points, light settings) on 32 vCPUs, summing to 4.9 h.", "The learned potential PET-OMat, finite-difference Hessian to precondition DFT's relaxation, 4 runs: from 9 s (14 atoms) to 13 s (28 atoms) on 4 vCPUs, summing to 46 s.", "VASP, rev-vdW-DF2 relaxation, 3 runs (14 atoms, spin-polarised): from 22 min (24 k-points, 8 steps) to 3.4 h (60 k-points, 13 steps) on 16 vCPUs (Intel Xeon), summing to 4.3 h.", "VASP, rev-vdW-DF2 relaxation (28 atoms, 36 k-points, spin-polarised, 7 steps): 2.1 h on 32 vCPUs (AMD EPYC).", "VASP, rev-vdW-DF2 single point, with its SCF unconverged (28 atoms, 75 k-points, spin-polarised): 6.4 h on 32 vCPUs (AMD EPYC).", "VASP, check of an input that wasn't run, unfinished: 2 s on 32 vCPUs (AMD EPYC).", "VASP, rev-vdW-DF2 single point with band energies (14 atoms, 150 k-points, bands at 198 k-points, spin-polarised): 24 min on 16 vCPUs (AMD EPYC).", "Together these used 526 vCPU-hours."]}}